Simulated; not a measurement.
{"film": "amorphous In–Ga–Zn oxide (In:Ga:Zn = 2:1:1)", "defect": "one added H", "method": "Plane-wave PAW DFT in VASP 6.6.1, with the potentials In_d, Ga_d_GW, Zn, O and H, at 450 eV, in a periodic amorphous cell of about 72 metal atoms, made self-consistent at the one k-point (¼, ¼, ¼). Each run begins with a rough one in PBEsol, which in a charged cell gives a BRMIX warning, as it starts from neutral atoms. Every run is a single point at a structure that r²SCAN relaxed in our DFT code, in a cell that a learned potential had quenched. A defect's structure is a minimum from a search about one site. It needn't be the lowest there, nor its charge the stable one. The cell has one defect for about 100 O, and a uniform background cancels any charge. Its O are matched to the perfect film's by the least movement, which also names any vacant site, and a distance from the defect is from the nearest of that site and its H. r²SCAN and LAK are meta-GGAs, and HSE06 is a screened hybrid. A quadrupole coupling, as NMR sees it, is C_Q = eQV_zz/h, where V_zz is the largest principal value in size of the electric field gradient at the nucleus, with the atoms at rest and no spin. η is that tensor's asymmetry, from 0 to 1, and near 1 the sign of C_Q means little. Q is 2.85783 for ²H, −25.58 for ¹⁷O, 772 for ¹¹⁵In, 107 for ⁷¹Ga and 122 for ⁶⁷Zn, in mb (Pyykkö, Mol. Phys. 116, 1328, 2018), the last good to 8%. The cores are frozen, so their polarisation is left out. The atoms described are any H, any hydroxyl's O, the nearest metal to any H on metal and, where electrons are trapped, the nearby metal or pair of metals whose spheres gain most s electrons in r²SCAN. Beside an H, those must also match the metals that hold the electrons in our DFT code. If that leaves no O or no metal, the most changed one is added, which is that within 4 Å whose 1s level the defect moves most, up or down. In, Ga and Zn count as bonded to O within 2.65, 2.35 and 2.5 Å, and to H within 2.45, 2.2 and 2.25, and H to O within 1.3.", "film's_making": "The film is modelled by 8 cubic, periodic and stoichiometric cells of 171 atoms, with no surface and no hydrogen of their own. A learned potential cooled each from a melt, at 10 K/ps from 1,900 to 700 K, at no pressure. r²SCAN relaxed the cells to zero pressure, though a cube keeps a shear stress of about 1 GPa, and aged them: it put a vacancy (neutral, and +2) or a proton at each O, or a hydride beside each metal atom, relaxed, undid that and relaxed again, and kept any form that was over 0.04 eV lower with no O–O or metal–metal bond. A wider search can still find lower ones. A sputtered or ALD film isn't made so, and its structure may differ.", "known_errors": "Against PySCF's r²SCAN with all electrons in 11 small molecules, the gradients at In, Ga and Zn were on average 10 to 12% too small with the usual potentials, and 2 to 4% with semicore ones, which free the next s and p shells. With either they were about 4% too small at O, and 3% too large at H. In four cells of amorphous InGaZnO₄, semicore potentials raised In's by 10%, Ga's by 9% and Zn's by 4%. No value here is corrected for that. In five defects' cells with the usual potentials, a cutoff of 600 eV or four k-points moved an element's in r²SCAN by under 1% on average. No larger cell was tried, and no second code has repeated a film.", "lab_check": "Against seven measured couplings of Zn, Ga and O in crystalline oxides and hydroxides, r²SCAN's median miss was 20%, which misses our bar of 15%, LAK's 20% and HSE06's 18%. r²SCAN's were 20 to 26% too small at three Ga, 43% at the one Zn, and up to 17% too large at three O. With semicore potentials, which we tried afterwards, its median miss was 18%. We found none at In or H, or in a film.", "series": "Quadrupole couplings: added H atoms in amorphous In–Ga–Zn oxide (In:Ga:Zn = 2:1:1)", "cell": {"name": "cell 5, site 92", "atoms_with_no_defect": "In36 Ga18 Zn18 O99", "side_Å": 13.19, "film's_density_g/cm³": 6.1}, "charge": "+1", "hydrogen_is": "a hydroxyl", "atoms_within_4_Å_of_the_defect_or_described_below,_by_their_numbers_in_this_cell,_xyz_in_Å": "H 171: 0.00 0.00 0.00; O 89: -0.14 0.79 -0.60; O 110: 0.06 -1.44 1.03; In 31: -0.07 -0.28 -2.41; O 168: 2.42 0.36 0.45; In 30: -1.48 1.94 0.66; O 92: -1.60 -1.53 -1.27; Ga 45: 1.88 -1.32 1.13; In 23: 1.63 2.19 -0.43; O 169: 1.68 -1.26 -1.89; O 115: 0.45 2.56 1.32; In 9: -1.26 -0.82 2.58; O 119: -3.11 0.87 -0.24; O 165: -1.83 1.20 2.51; In 12: -1.19 -3.22 0.26; Ga 41: -3.32 -0.74 -1.00; Ga 46: 1.01 1.95 2.92; O 167: 0.37 0.30 3.64; O 99: 0.41 1.40 -3.49; Ga 43: 1.82 -3.03 -1.49; O 116: 2.68 -2.74 0.14; In 19: 3.59 -0.40 -1.32; O 134: 2.95 1.52 -1.97; O 100: -2.31 -2.54 1.91", "nuclei": [{"nucleus": "²H of atom 171", "is": "a hydroxyl's H", "neighbours_(and_how_many_O_each_metal_has)": "nearest O at 0.997 and 1.78 Å; its O has In at 2.10 Å (5 O), In at 2.17 Å (5 O), In at 2.27 Å (6 O)", "C_Q_MHz": {"r²SCAN": 0.201, "LAK": 0.199, "HSE06": 0.202}, "η": {"r²SCAN": 0.1, "LAK": 0.1, "HSE06": 0.1}}, {"nucleus": "¹⁷O of atom 89", "is": "a hydroxyl's O", "neighbours_(and_how_many_O_each_metal_has)": "In at 2.10 Å (5 O), In at 2.17 Å (5 O), In at 2.27 Å (6 O); H at 0.997 Å", "from_the_defect_Å": 1.0, "in_the_perfect_film": "In at 2.00 Å (5 O), In at 2.05 Å (5 O), In at 2.11 Å (6 O)", "moved_from_there_Å": 0.65, "in_the_perfect_film_in_r²SCAN": {"C_Q_MHz": 4.74, "η": 0.53}, "C_Q_MHz": {"r²SCAN": -4.89, "LAK": -5.3, "HSE06": -4.8}, "η": {"r²SCAN": 0.8, "LAK": 0.68, "HSE06": 0.85}}, {"nucleus": "¹¹⁵In of atom 30", "is": "the most changed metal within 4 Å", "neighbours": "O at 2.02, 2.02, 2.13, 2.15 and 2.17 Å; nearest metal Zn at 3.08 Å", "from_the_defect_Å": 2.52, "in_the_perfect_film": "O at 2.05, 2.05, 2.06, 2.15 and 2.15 Å; nearest metal Zn at 3.07 Å", "moved_from_there_Å": 0.15, "in_the_perfect_film_in_r²SCAN": {"C_Q_MHz": 170, "η": 0.59}, "C_Q_MHz": {"r²SCAN": -222, "LAK": -221, "HSE06": -235}, "η": {"r²SCAN": 0.86, "LAK": 0.85, "HSE06": 0.86}}], "other_atoms_within_4_Å": {"columns": "the atom (and its neighbours), its distance from the defect in Å, C_Q in MHz in the perfect film in r²SCAN, the same here in r²SCAN, LAK and HSE06, and η here in r²SCAN", "rows": ["O 110 (In2Ga) 1.78 5.09 -3.45 -3.22 3.64 0.98", "In 31 (5 O) 2.43 -285 230 226 240 0.50", "O 168 (In3Ga) 2.49 -3.31 -3.36 -3.28 -3.37 0.20", "O 92 (In3Ga) 2.55 1.50 1.76 1.73 1.78 0.80", "Ga 45 (4 O) 2.56 -18.3 -17.0 -17.2 -17.9 0.10", "In 23 (6 O) 2.76 114 202 200 212 0.44", "O 169 (In2Ga) 2.82 4.66 4.75 4.40 5.01 0.42", "O 115 (In2Ga) 2.92 -3.57 3.83 3.52 4.02 0.86", "In 9 (6 O) 2.99 -185 -176 -175 -186 0.60", "O 119 (InGaZn) 3.24 4.40 4.56 4.13 4.78 0.50", "O 165 (In2Zn) 3.33 4.52 4.46 4.19 4.65 0.20", "In 12 (6 O) 3.44 280 317 315 334 0.54", "Ga 41 (4 O) 3.54 16.4 16.4 16.5 17.1 0.40", "Ga 46 (4 O) 3.66 22.7 21.6 21.6 22.6 0.43", "O 167 (In2GaZn) 3.67 -2.29 -2.18 -2.14 -2.22 0.88", "O 99 (InGaZn) 3.78 4.86 5.28 4.90 5.53 0.16", "Ga 43 (4 O) 3.83 18.9 18.0 18.0 18.6 0.85", "O 116 (InGa2) 3.84 4.81 4.86 4.58 5.03 0.29", "In 19 (5 O) 3.85 248 264 260 279 0.60", "O 134 (In2Ga) 3.86 4.51 4.56 4.23 4.75 0.54", "O 100 (In4) 3.93 1.84 1.91 -1.73 2.06 0.93"]}, "run_times": ["r²SCAN ground state, with core levels and field gradients, in VASP, 2 runs (171 to 172 atoms): 755 to 950 s each on 16 vCPUs (AMD EPYC).", "LAK ground state, with core levels and field gradients, in VASP (172 atoms): 1,151 s on 16 vCPUs (AMD EPYC).", "HSE06 ground state, with core levels and field gradients, in VASP (172 atoms): 3,879 s on 16 vCPUs (AMD EPYC)."]}